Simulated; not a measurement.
{"formula": "TbMoO4F", "space_group": "P2_1/c", "property": "refractive index and optical absorption", "method": {"name": "r²SCAN by independent particles, moved to HSE06's gap, without excitons, local fields, phonons or spin–orbit coupling", "program": "our DFT code"}, "notes": ["The 4f electrons of Tb are held in the core, so every transition from or to them is missing, and the real crystal can absorb light below these onsets.", "The onsets share the error of HSE06's gap. In our tests on 35 oxides of early transition metals to which it gave over 4 eV, HSE06's gap was always wider than the measured one, mostly an edge of absorption, by 1.0 eV on average.", "Coordinates of k are in the reciprocal axes of the conventional cell.", "The remaining notes are on the crystal's structure and ground state.", "Tb is calculated as trivalent, with its 4f electrons held in the core, so their moment and levels are left out. Its PAW file is pslibrary's, regenerated with an added f projector that was set by agreement with VASP.", "Tb's filled 4f level can really lie above the anions' bands, and narrow the gap greatly.", "The gap in r²SCAN is usually too narrow, unless a real 4f level lies inside it."], "structure": {"cell": {"a": 5.217, "b": 12.321, "c": 6.674, "beta": 113.07}, "sites": [["Tb", "4e", 0.1386, 0.0516, 0.3], ["Mo", "4e", 0.422, 0.1432, 0.8706], ["O", "4e", 0.1931, 0.0657, 0.9614], ["O", "4e", 0.264, 0.6535, 0.4079], ["O", "4e", 0.3079, 0.2242, 0.2935], ["O", "4e", 0.495, 0.0693, 0.6644], ["F", "4e", 0.0453, 0.5987, 0.9622]], "relaxed_in": "r²SCAN", "starting_structure": "a calculated one from the Materials Project"}, "values": {"refractive_index_at_long_wavelengths": 1.95, "electronic_permittivity": 3.81, "refractive_index_at_589_nm": 1.99, "refractive_index_at_589_nm_by_polarisation": {"at 28° from c": 1.95, "at 51° from a": 2.01, "along b": 2.02}, "birefringence_at_long_wavelengths": 0.065, "birefringence_at_589_nm": 0.071, "abbe_number": 32, "onset_of_direct_absorption_at_1_per_μm_eV": 5.4, "onset_above_band_gap_eV": 0.12, "onset_of_direct_absorption_at_10_per_μm_eV": 5.47, "direct_absorption_at_589_nm_per_μm": 0, "efficiency_of_an_ideal_solar_cell_0.5_μm_thick_by_direct_absorption_percent": 0.0}, "ground_state": {"method": "r²SCAN", "program": "our DFT code", "energy_above_hull_meV_per_atom": 0, "magnetic_order_without_4f_moments": "none"}, "notes_on_the_results": {"notes": ["Every transition is moved up by 1.10 eV, which makes the least direct gap 5.40 eV, as in HSE06. The band gap in HSE06 is 5.28 eV, and without phonons nothing is absorbed between the two.", "The transition across r²SCAN's least direct gap, at a point near k = (0.09, 0.11, −0.48), is weak: its Kane energy 2|p|²/m is 0.29 eV, as a mean over polarisations. That is summed over the 2 transitions within about 0.03 eV of the lowest. The first transition at that point whose mean Kane energy is 1 eV or more lies 0.44 eV higher. But absorption is strong just above that gap, so the transition across the least direct gap doesn't describe the edge.", "Up to 12 eV, the mean ε₂, smoothed, has peaks of 5.7 at 6.2 eV and 5.2 at 10.1 eV."], "on_the_method": {"known_error": "We have no test with 4f electrons held in the core, and in our tests on 54 other crystals with direct gaps over 1.2 eV, it missed the refractive index measured below the gap by 3% on average."}}, "run_times": {"this_property": ["Our DFT code, HSE06 single point with band energies (28 atoms, 12 k-points, bands at 7 k-points): 3.8 min on 16 vCPUs (AMD EPYC).", "Our DFT code, r²SCAN single point with independent-particle optics (28 atoms, 48 k-points, 125 empty bands): 15 min on 4 vCPUs (AMD EPYC).", "Our DFT code, r²SCAN single point with independent-particle optics (28 atoms, 48 k-points, 1 k-point for the optics, 89 empty bands): 19 s on 16 vCPUs (AMD EPYC).", "Together these used 2.1 vCPU-hours."]}}